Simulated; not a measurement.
{"formula": "Sn(SeO3)2", "space_group": "P2_1/c", "property": "point defect", "of": {"defect": "Nd on Sn's site"}, "method": {"name": "r²SCAN supercell at one k-point, searched from several starting structures in PBEsol, corrected for its size, and set against HSE06's band edges, with the 4f electrons of Nd held in the core, as many as Nd³⁺ has", "program": "VASP 6.6.1, with our DFT code for the band edges and the permittivity, and pydefect 0.10.1 for the correction", "known_error": "This sort of defect wasn't checked systematically, but donors' levels deeper than 0.1 eV were 0.4 eV from measured ones on average, and anion vacancies' 0.6 eV; any level at which the 4f shell of Nd gains or loses an electron is missing, and so is any charge that needs one; formation energies were 0.5 eV off for Schottky and Frenkel pairs, nearly all in halides, and a like calculation of neutral oxygen vacancies was 0.8 eV off."}, "notes": ["Charges from +3 to −1 were calculated, in a supercell of 54 atoms whose images lie 9.6 Å apart. There, at one mean-value k-point, away from Γ, VASP relaxed 15 defect structures with PBEsol, and then, with r²SCAN, the best at each charge that the defect held. A relaxation stops, often at its first step in the second functional, once it is predicted to gain under 4 meV more in the first or 8 meV in the second, and that gain is counted. One that runs out of steps may have up to 50 meV left. The size correction (after Kumagai and Oba) uses a static permittivity of 5.3 to 12.5 by axis.", "Only the nearest neighbours are listed, so longer bonds may be left out.", "The remaining notes are on the crystal's structure and ground state.", "The gap in r²SCAN is typically 20 to 30% too narrow, by our tests."], "caution": "Some of these results are doubtful; see the notes after them.", "values": {"stable_charges": null, "transition_levels": null, "formation_energy_with_fermi_level_at_valence_band_top_eV": null, "formation_energy_with_fermi_level_in_mid_gap_eV": null}, "structure": {"cell": {"a": 4.811, "b": 8.594, "c": 7.036, "beta": 111.43}, "sites": [["Sn", "2a", 0, 0, 0], ["Se", "4e", 0.3616, 0.1509, 0.6883], ["O", "4e", 0.0827, 0.0646, 0.7433], ["O", "4e", 0.2782, 0.1567, 0.1984], ["O", "4e", 0.3493, 0.6538, 0.5794]], "relaxed_in": "r²SCAN", "starting_structure": "a calculated one from the Materials Project"}, "ground_state": {"method": "r²SCAN", "program": "our DFT code", "energy_above_hull_meV_per_atom": 0, "magnetic_order": "none"}, "notes_on_the_results": {"notes": ["The band edges are HSE06's, by our DFT code, 5.0 eV apart. Aligned by the mean electrostatic potential, HSE06's valence-band top lies 0.61 eV below r²SCAN's, and its conduction-band bottom 0.33 eV above r²SCAN's, whose gap is 4.01 eV with the supercell's settings. These values leave out spin–orbit coupling, which hardly changes the ground state's gap. Unless it is said below, a deep level stays put while those edges move, so its depth changes by that edge's shift.", "The defect's levels aren't settled, since at a charge of +3, +2, +1 and 0 the whole cell rearranged. Started from the same rearrangement, the perfect supercell gains nothing that matters in PBEsol, so the rearrangement is the defect's own, and reaches too far for this cell.", "The study goes on without counting those runs of the defect, so none of the numbers below is settled. That leaves no calculated state at a charge of +3 and +2, though one there may be stable. It may lie far lower, so any formation energy below may be far too high, and any charge beyond those that were calculated is a guess. As the Fermi level rises through the gap, the defect's charge goes from 0 to −1. (0/−1) lies 1.30 eV above the valence-band top and 3.65 eV below the conduction-band bottom: its hole traps itself on a single O (one with 1 Nd and 1 Se neighbours). That comes from the closed shell's own orbital, counted from the band edge, which avoids the self-interaction that spreads such a carrier. This level moves with that edge, so HSE06's shift is no part of its depth.", "At a charge of −1, it has 6 O at 2.30 to 2.36 Å, where Sn had 6 O at 2.05 Å. At a charge of 0 the defect has the trapped hole. 68% of its orbital is on one O, with 22% on another O nearby. The first O's bond to Se, of 1.67 Å, lengthens by 0.07 Å, and its bond to Nd, of 2.36 Å, lengthens by 0.36 Å.", "Formation energy, not settled: 1.53 eV with the Fermi level in mid-gap (2.70 eV at the valence-band top and −0.95 eV at the conduction-band bottom), under the conditions of growth that favour the defect most, with chemical potentials, counted from the elements at 0 K, of −9.07 eV for Nd and −3.63 eV for Sn, in equilibrium with O₂ gas at 1000 K and 1 bar, elemental Se and solid Nd₂(SeO₃)₃ from the Materials Project. Where the energy is below zero, the defect would form until it had moved the Fermi level.", "At a charge of 0 the defect can capture an electron from the conduction-band bottom, which frees 3.65 eV. Its luminescence isn't settled, since its levels aren't, so these numbers are only for information. The atoms then move, by 9.3 amu^½ Å in mass-weighted distance, and give 1.28 eV to phonons, so the emission peaks at 2.37 eV. Of that relaxation, 0.33 eV is the correction for the cell's size, mostly for the ions' polarisation beyond it. The motion and its forces are only those within the cell. By the forces that set off that motion, the phonons' mean energy is 55 meV, and so the Huang–Rhys factor is 23. That makes the band 0.63 eV wide at half its height in the cold, and 0.70 eV at 300 K. The two states' parabolas cross 1.1 eV up, which is the classical barrier to capture without light. Any error in HSE06's gap passes into these energies.", "At a charge of +3, +2, +1 and 0 at least one starting structure didn't settle, or rearranged the whole cell, and is left out. The 4f electrons of Nd are held in the core, so any band edge, level or trapping that they would bring is left out.", "These further numbers aren't settled. States at a charge of +3, +1 and 0 aren't counted, since the whole cell rearranged. If they are counted, then by r²SCAN's own states, at +3, +1, 0 and −1, without the trapped one, (+3/0) lies 0.52 eV above the valence-band top, (0/−1) lies 1.05 eV above the valence-band top and the uncounted state at a charge of +1 misses being stable by 0.79 eV.", "Another form of this crystal is 3 meV per atom lower, so this one may be unstable to a distortion that this supercell can't hold."]}, "run_times": {"this_property": ["Our DFT code, r²SCAN single point (18 atoms, 40 k-points): 13 s on 4 vCPUs (AMD EPYC).", "Our DFT code, HSE06 single point with band energies (18 atoms, 24 k-points, bands at 2 k-points): 61 s on 16 vCPUs (AMD EPYC).", "Our DFT code, r²SCAN single point with band energies (18 atoms, 72 k-points, bands at 4 k-points): 25 s on 4 vCPUs (AMD EPYC).", "Our DFT code, r²SCAN DFPT Γ-point phonons, permittivity and Born charges with their ground state (18 atoms, 40 k-points, further k-points of its own for the field's response): 45 s on 16 vCPUs (AMD EPYC).", "pydefect, finite-size charge corrections, 21 runs: 2 to 3 s each on 4 vCPUs (Intel Xeon), summing to 45 s.", "Its runs, timed or not, include those on the perfect crystal, and any on an element, but not those behind its hull of competing phases."]}}